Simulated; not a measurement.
{"series": "Binding of L, with a charge of −1, to give Ge(II) with 1 × L, at a net charge of +1", "what_changes": "the ligand L", "about": "These values are gathered from the members' own records, and the series may have further members that aren't given here. A pair of members is compared in the methods that have both. The methods disagree on it if two put it in opposite orders, each by more than any stated margin, and it's otherwise too close to tell if one is within that margin. Signs are counted likewise. A percentage is null where the mean size is within the margin. Agreement between methods doesn't show that they're right.", "quantities": [{"quantity": "log₁₀ K of binding, with 12 outer waters", "methods_and_checks": ["Single points in def2-TZVPD and SMD water, with any CCSD(T) in a local approximation (DLPNO) and near its basis limit, on B3LYP-D4's structures and vibrations of the lowest forms that a learned potential proposed, at 25 °C. Any CCSD(T) has ωB97M-V's outer waters. All methods share their arrangements, which scatter by about 6 kJ/mol a solute, so small differences between members may be chance. Against 553 binding constants that were measured, or follow from measured constants, ωB97M-V's values with 12 outer waters were 2.5 powers of ten off on average (50% of their mean size), with a mean error of +1.8. The other methods' average misses were: PBE0-D3(BJ) 3.3, r²SCAN-D4 2.9, CCSD(T) 2.5 (on 131). Between like-charged cases that differ only in the ion or the ligand, the 2741 changes were off by 67% of their measured mean size, and 92% of the 1754 of a power of ten or more had the right sign. Within one oxidation state, the 2708 changes were off by 67% of their measured mean size, and 92% of the 1736 of a power of ten or more had the right sign. The check of ωB97M-V, whose marks were 2 powers of ten, 50% and 85%, was missed."], "members": [{"member": "acetate, as C₂H₃O₂⁻", "note": "[Ge(H₂O)₄]²⁺ + C₂H₃O₂⁻ ⇌ [Ge(C₂H₄O₂)(OH)(H₂O)]⁺ + 2 H₂O. Its record lists a doubt.", "ωB97M-V": 4.5, "PBE0-D3(BJ)": 5.5, "r²SCAN-D4": 5.0}, {"member": "chloride, as Cl⁻", "note": "[Ge(H₂O)₄]²⁺ + Cl⁻ ⇌ [GeCl(H₂O)₂]⁺ + 2 H₂O.", "ωB97M-V": 3.5, "PBE0-D3(BJ)": 4.7, "r²SCAN-D4": 3.7}, {"member": "fluoride, as F⁻", "note": "[Ge(H₂O)₄]²⁺ + F⁻ ⇌ [GeF(H₂O)₂]⁺ + 2 H₂O.", "ωB97M-V": 8.8, "PBE0-D3(BJ)": 8.9, "r²SCAN-D4": 8.7}, {"member": "glycinate, as C₂H₄NO₂⁻", "note": "[Ge(H₂O)₄]²⁺ + C₂H₄NO₂⁻ ⇌ [Ge(C₂H₅NO₂)(OH)(H₂O)]⁺ + 2 H₂O.", "ωB97M-V": 13.1, "PBE0-D3(BJ)": 12.7, "r²SCAN-D4": 12.5}, {"member": "phosphate, as H₂PO₄⁻", "note": "[Ge(H₂O)₄]²⁺ + H₂PO₄⁻ ⇌ [Ge(H₂PO₄)(H₂O)₂]⁺ + 2 H₂O.", "ωB97M-V": 3.9, "PBE0-D3(BJ)": 5.1, "r²SCAN-D4": 4.1}, {"member": "silicate, as H₃SiO₄⁻", "note": "[Ge(H₂O)₄]²⁺ + H₃SiO₄⁻ ⇌ [Ge(H₃SiO₄)(H₂O)₂]⁺ + 2 H₂O. Its record lists a doubt.", "ωB97M-V": 9.9, "PBE0-D3(BJ)": 8.8, "r²SCAN-D4": 8.0}], "agreement": {"margin": 0.5, "all methods": {"on_each_member's_sign": {"agree": 6, "disagree": 0}, "on_each_pair's_order": {"agree": 12, "disagree": 1, "too_close_to_tell": 2}}, "PBE0-D3(BJ) against ωB97M-V": {"on_each_member's_sign": {"agree": 6, "disagree": 0}, "on_each_pair's_order": {"agree": 12, "disagree": 0, "too_close_to_tell": 3}, "mean_difference": 0.333, "mean_absolute_difference_as_percent_of_the_mean_size": 11.4, "mean_absolute_difference_in_changes_between_members_as_percent_of_their_mean_size": 24.5}, "r²SCAN-D4 against ωB97M-V": {"on_each_member's_sign": {"agree": 6, "disagree": 0}, "on_each_pair's_order": {"agree": 13, "disagree": 1, "too_close_to_tell": 1}, "mean_difference": -0.283, "mean_absolute_difference_as_percent_of_the_mean_size": 8.0, "mean_absolute_difference_in_changes_between_members_as_percent_of_their_mean_size": 20.9}}}, {"quantity": "log₁₀ K of binding, with no outer waters", "methods_and_checks": ["Single points in def2-TZVPD and SMD water, with any CCSD(T) in a local approximation (DLPNO) and near its basis limit, on B3LYP-D4's structures and vibrations of the lowest forms that a learned potential proposed, at 25 °C. Each species' form was chosen by ωB97M-V, allowing for outer waters, and so needn't be its lowest without them, or in another method. Against 553 binding constants that were measured, or follow from measured constants, ωB97M-V's values with no outer waters were 9.3 powers of ten off on average (185% of their mean size), with a mean error of +9.3. The other methods' average misses were: PBE0-D3(BJ) 10.0, r²SCAN-D4 10.1, LC-ωPBE-D3(BJ) 10.4, CCSD(T) 9.1 (on 188). Between like-charged cases that differ only in the ion or the ligand, the 2741 changes were off by 121% of their measured mean size, and 93% of the 1754 of a power of ten or more had the right sign. Within one oxidation state, the 2708 changes were off by 120% of their measured mean size, and 93% of the 1736 of a power of ten or more had the right sign. The check of ωB97M-V, whose marks were 2 powers of ten, 50% and 85%, was missed."], "members": [{"member": "acetate, as C₂H₃O₂⁻", "note": "[Ge(H₂O)₄]²⁺ + C₂H₃O₂⁻ ⇌ [Ge(C₂H₄O₂)(OH)(H₂O)]⁺ + 2 H₂O. Its record lists a doubt.", "ωB97M-V": 17.1, "PBE0-D3(BJ)": 17.9, "r²SCAN-D4": 18.2, "LC-ωPBE-D3(BJ)": 18.5, "CCSD(T)": 18.7}, {"member": "chloride, as Cl⁻", "note": "[Ge(H₂O)₄]²⁺ + Cl⁻ ⇌ [GeCl(H₂O)₂]⁺ + 2 H₂O.", "ωB97M-V": 14.5, "PBE0-D3(BJ)": 16.1, "r²SCAN-D4": 15.5, "LC-ωPBE-D3(BJ)": 16.2, "CCSD(T)": 17.5}, {"member": "fluoride, as F⁻", "note": "[Ge(H₂O)₄]²⁺ + F⁻ ⇌ [GeF(H₂O)₂]⁺ + 2 H₂O.", "ωB97M-V": 27.9, "PBE0-D3(BJ)": 28.1, "r²SCAN-D4": 28.9, "LC-ωPBE-D3(BJ)": 28.3, "CCSD(T)": 30.5}, {"member": "glycinate, as C₂H₄NO₂⁻", "note": "[Ge(H₂O)₄]²⁺ + C₂H₄NO₂⁻ ⇌ [Ge(C₂H₅NO₂)(OH)(H₂O)]⁺ + 2 H₂O.", "ωB97M-V": 25.7, "PBE0-D3(BJ)": 27.3, "r²SCAN-D4": 28.0, "LC-ωPBE-D3(BJ)": 28.3, "CCSD(T)": 28.3}, {"member": "phosphate, as H₂PO₄⁻", "note": "[Ge(H₂O)₄]²⁺ + H₂PO₄⁻ ⇌ [Ge(H₂PO₄)(H₂O)₃]⁺ + H₂O.", "ωB97M-V": 12.3, "PBE0-D3(BJ)": 13.4, "r²SCAN-D4": 13.3, "LC-ωPBE-D3(BJ)": 13.3, "CCSD(T)": 12.9}, {"member": "silicate, as H₃SiO₄⁻", "note": "[Ge(H₂O)₄]²⁺ + H₃SiO₄⁻ ⇌ [Ge(H₃SiO₄)(H₂O)₃]⁺ + H₂O. Its record lists a doubt.", "ωB97M-V": 23.3, "PBE0-D3(BJ)": 24.3, "r²SCAN-D4": 24.3, "LC-ωPBE-D3(BJ)": 24.6, "CCSD(T)": 24.4}], "agreement": {"margin": 0.5, "all methods": {"on_each_member's_sign": {"agree": 6, "disagree": 0}, "on_each_pair's_order": {"agree": 14, "disagree": 0, "too_close_to_tell": 1}}, "PBE0-D3(BJ) against ωB97M-V": {"on_each_member's_sign": {"agree": 6, "disagree": 0}, "on_each_pair's_order": {"agree": 15, "disagree": 0}, "mean_difference": 1.05, "mean_absolute_difference_as_percent_of_the_mean_size": 5.2, "mean_absolute_difference_in_changes_between_members_as_percent_of_their_mean_size": 8.1}, "r²SCAN-D4 against ωB97M-V": {"on_each_member's_sign": {"agree": 6, "disagree": 0}, "on_each_pair's_order": {"agree": 15, "disagree": 0}, "mean_difference": 1.23, "mean_absolute_difference_as_percent_of_the_mean_size": 6.1, "mean_absolute_difference_in_changes_between_members_as_percent_of_their_mean_size": 5.8}, "LC-ωPBE-D3(BJ) against ωB97M-V": {"on_each_member's_sign": {"agree": 6, "disagree": 0}, "on_each_pair's_order": {"agree": 14, "disagree": 0, "too_close_to_tell": 1}, "mean_difference": 1.4, "mean_absolute_difference_as_percent_of_the_mean_size": 7.0, "mean_absolute_difference_in_changes_between_members_as_percent_of_their_mean_size": 11.2}, "CCSD(T) against ωB97M-V": {"on_each_member's_sign": {"agree": 6, "disagree": 0}, "on_each_pair's_order": {"agree": 15, "disagree": 0}, "mean_difference": 1.92, "mean_absolute_difference_as_percent_of_the_mean_size": 9.5, "mean_absolute_difference_in_changes_between_members_as_percent_of_their_mean_size": 14.9}}}, {"quantity": "the product's shortest bond from the centre to that ligand, in Å", "methods_and_checks": ["B3LYP-D4 in C-PCM water, with no outer waters. Each species' form was chosen by ωB97M-V, allowing for outer waters, and so needn't be its lowest without them, or in another method."], "members": [{"member": "acetate, as C₂H₃O₂⁻", "note": "In [Ge(C₂H₄O₂)(OH)(H₂O)]⁺.", "B3LYP-D4": 2.058}, {"member": "chloride, as Cl⁻", "note": "In [GeCl(H₂O)₂]⁺.", "B3LYP-D4": 2.263}, {"member": "fluoride, as F⁻", "note": "In [GeF(H₂O)₂]⁺.", "B3LYP-D4": 1.813}, {"member": "glycinate, as C₂H₄NO₂⁻", "note": "In [Ge(C₂H₅NO₂)(OH)(H₂O)]⁺.", "B3LYP-D4": 2.012}, {"member": "phosphate, as H₂PO₄⁻", "note": "In [Ge(H₂PO₄)(H₂O)₃]⁺.", "B3LYP-D4": 1.91}, {"member": "silicate, as H₃SiO₄⁻", "note": "In [Ge(H₃SiO₄)(H₂O)₃]⁺.", "B3LYP-D4": 1.841}]}]}